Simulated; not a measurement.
{"formula": "SnMoF6", "space_group": "P-1", "property": "magnetic ground state among collinear orders", "method": {"name": "r²SCAN+U (U = 2.7 eV on Mo)", "program": "dft", "known_error": "On oxides and halides with a U in our tests, it told rightly whether a magnet has a net moment or is an antiferromagnet in 158 of 184, missed measured ordered moments by 0.3 μB on average, and gave an order to 10 of 11 that really have none. Its competing phases and elements may have used any of our builds. Put on one zero, their energies agreed within 0.13 meV per atom in nine of ten, but about one magnetic run in fifty ended in another state."}, "notes": ["The moments are spins alone, and a site's is that within a sphere whose radius is about 0.4 of its atom's shortest bond. That holds only a third to three quarters of a 4d or 5d ion's spin.", "A label such as F3 counts that element's sites, in the structure's order.", "The values with spin–orbit coupling rest on a further run, with no atom moved and the spins started along c. All the others leave it out.", "The gap in r²SCAN+U may be too narrow, but a U on Mo or W can also open a gap in a crystal that is really a metal."], "caution": "Some of these results are doubtful; see the notes after them.", "values": {"magnetic_order": "antiferromagnetic", "kind_of_order_is_decided_in_this_method": false, "net_moment_μB_per_formula_unit": 0.0, "site_moments_μB": {"Mo": [1.1, -1.1], "F3": [0.04, -0.04]}, "with_spin_orbit": {"sizes_of_spin_moments_μB": {"Mo": 1.1}}, "without_it_on_the_same_k_points": {"sizes_of_spin_moments_μB": {"Mo": 1.1}}, "list_of_orders": [{"order": "the ground state's order (spins opposed in none of the Mo–Mo pairs at 5.12 Å, none at 5.48 Å and all at 5.92 Å)", "energy_meV_per_magnetic_atom": -0.3}, {"order": "parallel spins", "energy_meV_per_magnetic_atom": 0}, {"order": "spins opposed in all of the Mo–Mo pairs at 5.12 Å, none at 5.48 Å and none at 5.92 Å", "energy_meV_per_magnetic_atom": 0.0}, {"order": "spins opposed in all of the Mo–Mo pairs at 5.12 Å, all at 5.48 Å and none at 5.92 Å", "energy_meV_per_magnetic_atom": 0.1}]}, "structure": {"cell": {"a": 5.117, "b": 5.573, "c": 5.924, "alpha": 91.44, "beta": 66.5, "gamma": 61.54}, "sites": [["Sn", "1a", 0, 0, 0], ["Mo", "1g", 0, 0.5, 0.5], ["F", "2i", 0.1708, 0.5681, 0.719], ["F", "2i", 0.1432, 0.7147, 0.2824], ["F", "2i", 0.4405, 0.1405, 0.2678]], "relaxed_in": "r²SCAN+U (U = 2.7 eV on Mo)", "starting_structure": "a calculated one from the Open Quantum Materials Database"}, "ground_state": {"method": "r²SCAN+U", "program": "dft", "energy_above_hull_meV_per_atom": 137}, "notes_on_the_results": {"notes": ["By their coarse meshes of k-points, the list's energies can be several meV off.", "The lowest orders that were compared lie within 1 meV per magnetic atom of each other, so in this method the crystal would order only below about 10 K, if at all, unless other pairs of spins couple more strongly.", "The magnetic order is undecided, since the lowest states are too close to rank with confidence. One of them has a net moment of 2.0 μB per formula unit, and the values are for another. Spins are parallel out to 5.57 Å, and opposed in all of the Mo–Mo pairs at 5.92 Å and in all at 6.09 Å. The spins form alternating (001) layers, 5.2 Å apart.", "This is the lowest state found from 13 collinear starts. The list's distances and energies, per Mo, are from rougher runs with fewer k-points, on the structure relaxed from parallel spins. With the full k-points, and relaxed only where that promised a gain, this state lies 0.4 meV per Mo below parallel spins. Relaxing this order promised next to no gain, so its structure is the one to which the parallel start relaxed. The gap depends on the order: in r²SCAN+U and on the same k-points, another state, with a net moment of 2.0 μB per formula unit, has a gap that is 0.28 eV narrower. The list leaves out further states, from +0.1 up.", "The electrons with a U may settle in several states, and this is the lowest that a search found in this cell."]}}